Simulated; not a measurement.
{"formula": "Zn2GeSiAs4", "space_group": "I-4", "property": "Seebeck coefficient against doping and temperature", "of": {"carriers": "holes"}, "method": {"name": "Boltzmann equation at a constant relaxation time, on HSE06's bands with spin–orbit coupling, as our own script fitted them to its levels and r²SCAN's", "program": "The DFT code and BoltzTraP2 26.3.1", "known_error": "In our tests on 16 doped crystals with gaps under 1 eV in r²SCAN, it missed 66 measured coefficients by 20 μV/K in the median, and nine in ten by under 70."}, "notes": ["BoltzTraP2 interpolated the bands from 419 k-points that symmetry leaves distinct, and misses further points near the edges by about 1 meV.", "Each mass is that of one parabolic band with as many holes and the same conductivity or Seebeck coefficient.", "The values without an axis are for grains of all orientations side by side.", "While one sign of carrier conducts, the coefficient depends on how the relaxation time changes with energy, and not on its length. The second set of values has scattering in proportion to the density of states, which in doped crystals missed measurements by more, nearly always falling short, and sometimes had the wrong sign.", "Doping only moves the Fermi level in the static crystal's bands, which is crude at 10²¹ per cm³. Phonon drag and polarons are left out, and whether the crystal can be so doped or so heated isn't calculated."], "structure": {"cell": {"a": 5.64, "c": 11.061}, "sites": [["Zn", "2a", 0, 0, 0], ["Zn", "2c", 0, 0.5, 0.25], ["Ge", "2b", 0, 0, 0.5], ["Si", "2d", 0, 0.5, 0.75], ["As", "8g", 0.243, 0.2559, 0.6276]], "relaxed_in": "r²SCAN", "starting_structure": "a calculated one from the Open Quantum Materials Database"}, "values": {"net_doping_per_cm3": [1e+18, 1e+19, 1e+20, 1e+21], "seebeck_coefficient_microvolt_per_K": {"300 K": [418, 239, 104, 39], "600 K": [552, 358, 185, 76], "900 K": [629, 432, 247, 109]}, "seebeck_coefficient_with_scattering_by_density_of_states_microvolt_per_K": {"300 K": [294, 134, 49, 15], "600 K": [438, 249, 103, 30], "900 K": [518, 324, 152, 46]}, "seebeck_coefficient_by_axis_microvolt_per_K": {"a": {"300 K": [430, 246, 102, 40], "600 K": [554, 359, 184, 76], "900 K": [629, 432, 246, 109]}, "c": {"300 K": [398, 227, 106, 39], "600 K": [548, 355, 187, 75], "900 K": [628, 432, 248, 108]}}, "conductivity_over_relaxation_time_1e18_per_ohm_m_s": {"300 K": [0.073, 0.7, 6.4, 54], "600 K": [0.065, 0.64, 6.1, 53], "900 K": [0.06, 0.6, 5.8, 52]}, "conductivity_over_relaxation_time_by_axis_1e18_per_ohm_m_s": {"a": {"300 K": [0.067, 0.67, 6.3, 52], "600 K": [0.063, 0.62, 6.0, 51], "900 K": [0.058, 0.58, 5.7, 50]}, "c": {"300 K": [0.083, 0.76, 6.6, 57], "600 K": [0.068, 0.67, 6.4, 56], "900 K": [0.063, 0.63, 6.1, 55]}}, "undoped_seebeck_coefficient_microvolt_per_K": {"900 K": -222}, "undoped_seebeck_coefficient_with_scattering_by_density_of_states_microvolt_per_K": {"900 K": -476}, "undoped_seebeck_coefficient_by_axis_microvolt_per_K": {"a": {"900 K": -237}, "c": {"900 K": -193}}, "undoped_conductivity_over_relaxation_time_1e18_per_ohm_m_s": {"900 K": 0.0016}, "undoped_conductivity_over_relaxation_time_by_axis_1e18_per_ohm_m_s": {"a": {"900 K": 0.0015}, "c": {"900 K": 0.0016}}, "undoped_carriers_of_each_sign_per_cm3": {"900 K": 9700000000000000.0}, "fermi_level_below_the_valence_band_top_eV": {"300 K": [-0.05, 0.02, 0.13, 0.38], "600 K": [-0.17, -0.05, 0.1, 0.37], "900 K": [-0.33, -0.15, 0.05, 0.35]}, "conductivity_mass_in_electron_masses": {"300 K": [0.39, 0.41, 0.44, 0.52], "600 K": [0.44, 0.44, 0.46, 0.53], "900 K": [0.47, 0.47, 0.48, 0.55]}, "seebeck_mass_in_electron_masses": {"300 K": [0.56, 0.62, 0.81, 1.3], "600 K": [0.79, 0.8, 0.91, 1.3], "900 K": [0.95, 0.96, 1.0, 1.3]}, "highest_power_factor_over_relaxation_time_1e10_W_per_m_K2_s": {"300 K": 8.4, "600 K": 31, "900 K": 61}, "doping_at_that_power_factor_per_cm3": {"300 K": 9e+20, "600 K": 1e+21, "900 K": 1e+21}, "seebeck_coefficient_at_that_power_factor_microvolt_per_K": {"300 K": 41, "600 K": 76, "900 K": 109}, "with_a_coefficient_of_at_least_100_microvolt_per_K": {"highest_power_factor_over_relaxation_time_1e10_W_per_m_K2_s": {"300 K": 6.9, "600 K": 29}, "doping_at_that_power_factor_per_cm3": {"300 K": 1e+20, "600 K": 5e+20}, "seebeck_coefficient_at_that_power_factor_microvolt_per_K": {"300 K": 102, "600 K": 100}}, "gap_of_these_bands_eV": 1.34}, "ground_state": {"method": "r²SCAN", "program": "dft", "energy_above_hull_meV_per_atom": 0, "magnetic_order": "none"}, "notes_on_the_results": {"notes": ["The bands are r²SCAN's, corrected by a fit to HSE06's own levels at 50 k-points. Near the edges the fit misses a point that is left out of it by about 2 meV, on average.", "The bands have a gap of 1.34 eV, against a gap of 0.92 eV in r²SCAN with spin–orbit coupling.", "Within 0.3 eV of their top, the valence bands have maxima at Γ (one valley) and at Γ (one valley, 0.06 eV lower).", "The undoped values hang on the gap, and the coefficient above all on the assumption that electrons and holes have the same relaxation time. At 900 K they hold only for a perfect crystal, since a real one's defects can outnumber so few carriers. At 300 and 600 K the gap is too wide for the sums to give them.", "The highest power factor is sought among the dopings of 10¹⁷ to 10²¹ per cm³ that give the coefficient the carriers' own sign, and leave the Fermi level within 0.5 eV of the gap. At 600 and 900 K it is still rising at one of those limits. At 300 and 600 K its coefficient is under 100 μV/K in size, so the carriers' own conduction of heat would leave a poor thermoelectric.", "The remaining notes are on the crystal's structure and ground state.", "At its size, the gap in r²SCAN is typically 20 to 40% too narrow, by our tests, and can be under half the real one."]}, "run_times": {"this_property": ["r²SCAN+SOC single point with band energies, 7 runs (8 atoms, 4×4×4 k-mesh): from 12 s (bands at 17 k-points) to 33 s (bands at 76 k-points) on 16 vCPUs (AMD EPYC), summing to 3.0 min.", "r²SCAN+SOC single point with band energies, 2 runs (8 atoms, 4×4×4 k-mesh): 19 s (bands at 3 k-points) and 26 s (bands at 6 k-points) on 4 vCPUs (AMD EPYC).", "Gaussian-process model of a hybrid's correction to the bands, 4 runs: 2 to 3 s each on 4 vCPUs (AMD EPYC), summing to 9 s.", "HSE06+SOC single point with band energies, 3 runs (8 atoms, 3×3×3 k-mesh, light settings): from 2.1 min (bands at 13 k-points) to 3.3 min (bands at 18 k-points) on 16 vCPUs (AMD EPYC), summing to 7.8 min.", "BoltzTraP2, band interpolation and Boltzmann transport (8 atoms, 14 bands, 419 irreducible k-points): 22 s on 4 vCPUs (AMD EPYC).", "BoltzTraP2, band interpolation and search for valleys (8 atoms, 14 bands, 419 irreducible k-points): 22 s on 4 vCPUs (AMD EPYC).", "Together these used 3.0 vCPU-hours."]}}